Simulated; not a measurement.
{"formula": "LiAcPuTe3", "space_group": "P2_1/m", "property": "orbital make-up of the electronic states", "method": {"name": "r²SCAN+rVV10, with Löwdin's projections of the states", "program": "our DFT code", "known_error": "In our tests on 61 crystals, our DFT code and VASP agreed within 0.05 eV on a centre and 1 point on a share nine times in ten, but another choice of orbitals often changes a share by 10 to 60% of itself, and typically moves a centre by 0.1 eV, or by 0.3 for an early metal's d and 0.7 for a metal's p."}, "notes": ["Our DFT code projects the states on free atoms' orbitals, made orthogonal by Löwdin's method, and our own script averages over energy, so counts and shares are approximate.", "A shell's centre is the mean energy of the middle 80% of its filled states, over all its element's atoms, and its marks are the means around their 10% and 90% points. Its count includes its share of the bonds, so a formally empty shell has one too.", "Energies are from the valence-band top, and states are counted down to −12 eV, or −17 for Ac 6d, Pu 6d, Te 5s and Te 5p. A shell may have gaps between its marks, so its centre is a mean and needn't be a level. Weight in a distant band can pull a mark far out, and the centre too.", "In reality the 5f states of Pu are much changed by spin–orbit coupling and by correlation, which are left out, so their figures are only a rough guide.", "The shares of the highest filled and the lowest empty state are means over any states that are degenerate with them. Those within 0.3 eV can differ, since a flatter band nearby can outweigh that state.", "The rest of the states lies in shells that aren't named, such as most elements' outer s, or in no orbital, as between the atoms. Most metals' empty p shells aren't projected on, so their neighbours' counts and shares take in part of that weight.", "The d shells of Ac and Pu are wide enough to take in part of the neighbours' states, so their weight in the filled states can be too high.", "The f shell of Ac is empty in the free atom, so its count is mixed in from other states, and its weight in the filled states depends much on the projection.", "These states are calculated without spin–orbit coupling, which would split Te 5p.", "The remaining notes are on the crystal's structure and ground state.", "A partly filled 5f shell has several states in r²SCAN, and a calculation can end in one that is up to 0.1 eV per atom above the lowest, with another gap and another ranking of the magnetic orders.", "With spin–orbit coupling a gap in r²SCAN+rVV10 is usually too narrow, so it needn't be nearer the real one than the gap without.", "r²SCAN+rVV10 can choose the wrong magnetic order, or give one to a crystal that really has none."], "caution": "The crystal's structure or ground state is in some doubt; see the notes after the results.", "structure": {"cell": {"a": 9.253, "b": 4.46, "c": 9.825, "beta": 103.56}, "sites": [["Li", "2e", 0.0882, 0.25, 0.0878], ["Ac", "2e", 0.1848, 0.25, 0.7319], ["Pu", "2e", 0.667, 0.25, 0.6598], ["Te", "2e", 0.0969, 0.25, 0.3697], ["Te", "2e", 0.5688, 0.25, 0.3251], ["Te", "2e", 0.7802, 0.25, 0.9966]], "relaxed_in": "r²SCAN+rVV10", "starting_structure": "a calculated one from the Alexandria database"}, "values": {"filled_shells": {"Ac 6d": {"electrons_per_atom": 2.0, "centre_eV": null, "lower_mark_eV": null, "upper_mark_eV": -1.2}, "Ac 5f": {"electrons_per_atom": 0.4, "centre_eV": -4.0, "lower_mark_eV": -11.2, "upper_mark_eV": -1.9}, "Pu 6d": {"electrons_per_atom": 2.0, "centre_eV": null, "lower_mark_eV": null, "upper_mark_eV": -1.3}, "Pu 5f": {"electrons_per_atom": 5.7, "centre_eV": -0.55, "lower_mark_eV": -1.4, "upper_mark_eV": -0.1}, "Te 5s": {"electrons_per_atom": 1.6, "centre_eV": -11.72, "lower_mark_eV": -12.1, "upper_mark_eV": -11.4}, "Te 5p": {"electrons_per_atom": 4.5, "centre_eV": -3.37, "lower_mark_eV": -4.6, "upper_mark_eV": -2.4}}, "shares_within_0.3_eV_of_the_valence_band_top_percent": {"Pu 5f": 88, "Pu 6d": 5, "Ac 6d": 4, "Te 5p": 1, "the rest": 1}, "shares_within_0.3_eV_of_the_conduction_band_bottom_percent": {"Pu 5f": 61, "Ac 6d": 18, "Pu 6d": 10, "Te 5p": 5, "Ac 5f": 2, "the rest": 4}, "shares_of_the_highest_filled_state_percent": {"Pu 5f": 55, "Pu 6d": 22, "Ac 6d": 16, "Te 5p": 4, "Ac 5f": 1, "the rest": 2}, "shares_of_the_lowest_empty_state_percent": {"Ac 6d": 40, "Pu 5f": 24, "Pu 6d": 18, "Te 5p": 8, "Ac 5f": 2, "Te 5s": 1, "the rest": 7}}, "ground_state": {"method": "r²SCAN+rVV10", "program": "our DFT code", "energy_above_hull_meV_per_atom": 43, "magnetic_order": "antiferromagnetic"}, "notes_on_the_results": {"notes": ["Part of Ac 6d lies far down, among the s bands, which pull its lower mark down to −11.0 eV, and can pull its centre too, which comes out at −4.16 eV, so neither is given as a value.", "Part of Pu 6d lies far down, among the s bands, which pull its lower mark down to −11.8 eV, and can pull its centre too, which comes out at −4.49 eV, so neither is given as a value.", "The remaining notes are on the crystal's structure and ground state.", "The ground state's moments on plutonium are the spins alone, without the orbital moments that spin–orbit coupling brings. The real moments on plutonium, and their order, may be quite different, or they may vanish.", "In r²SCAN+rVV10, a gap as narrow as this crystal's is often half the real one, or less."]}, "run_times": {"this_property": ["Our DFT code, r²SCAN+rVV10 single point with density of states (24 atoms, 63 k-points, 260-point k-mesh for the density of states, spin-polarised): 13 min on 16 vCPUs (Intel Xeon)."]}}